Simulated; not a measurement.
{"formula": "ZrNi2", "space_group": "Fd-3m", "property": "surface energy and work function", "of": {"face": "(1 1 0)", "terminations": ["half a plane of Ni, with ZrNi at 1.22 Å beneath it as cut", "half a plane of Ni, with ZrNi at 1.22 Å beneath it as cut"]}, "method": {"name": "r²SCAN on a slab", "program": "dft", "known_error": "In our r²SCAN tests, work functions were 0.2 eV too low on average and up to 0.7 (37 faces of 16 crystals), and five elements' mean surface energies within 21% of measurement; compounds' are untested."}, "notes": ["The slab has no spin, so any moment that Ni would take up at the face is left out.", "The surface stress is rough: in our test on one face of a metal, it went from 0.8 to 1.9 N/m with the mesh and the thickness.", "The cut leaves half of one plane on each side, and a face that ends in a whole plane can have very different values.", "The cut breaks 41.4 Zr–Ni (2.87 Å), 17.8 Ni–Ni (2.44 Å) and 5.9 Zr–Zr (2.99 Å) bonds per nm², for the two new faces together.", "The slab's two sides end in the same planes, but their atoms may lie differently, so its energy and stress are their means, and any pair of numbers has one for each.", "The slab is bare and stoichiometric. A learned potential (PET-OMat) chose its cut and starting positions, from which r²SCAN relaxed it, with its middle held. A reconstruction may have been missed, and no other thickness was tried.", "The remaining notes are on the crystal's structure and ground state.", "A real form can lie above another if it is made at high pressure or temperature. DFT can also misrank two forms, as r²SCAN puts rutile above anatase, and hcp Co above bcc."], "structure": {"origin_choice": 2, "cell": {"a": 6.913}, "sites": [["Zr", "8a", 0.125, 0.125, 0.125], ["Ni", "16d", 0.5, 0.5, 0.5]], "relaxed_in": "r²SCAN", "starting_structure": "a calculated one from the Materials Project", "slab": {"atoms": 60, "thickness_A": 12.2, "surface_cell": {"a": 4.89, "b": 13.83, "gamma": 90.0}}}, "values": {"mean_surface_energy_J_per_m2": 2.2, "work_function_eV": [3.99, 4.16], "mean_tensile_surface_stress_averaged_over_directions_N_per_m": 1.1, "outer_atoms_move_out_from_slab_middle_A": [{"Ni": -0.21}, {"Ni": -0.21}]}, "ground_state": {"method": "r²SCAN", "program": "dft", "energy_above_hull_meV_per_atom": 56, "magnetic_order": "none"}, "notes_on_the_results": {"notes": ["Another cut of this face gives 2.23 J/m², as the mean of its two sides.", "Another cut of this face gives 2.18 J/m².", "The remaining notes are on the crystal's structure and ground state.", "Another structure of this formula, one from Alexandria in space group Cmcm, lies 40 meV per atom below the crystal."]}, "run_times": {"this_property": ["The learned potential PET-OMat, first guess at the structure, which DFT may not use (6 atoms): 11 s on 4 vCPUs (AMD EPYC).", "The learned potential PET-OMat, screening and relaxations of candidate slabs, 3 runs (at most 112 atoms): from 36 s (1 face) to 3.2 min (7 faces) on 16 vCPUs, summing to 4.7 min.", "r²SCAN relaxation in a fixed cell, 6 runs (cell with vacuum): from 31 s (24 atoms, 64 k-points, 5 steps) to 3.5 min (48 atoms, 40 k-points, 5 steps) on 16 vCPUs (AMD EPYC), summing to 9.9 min.", "r²SCAN single point, 9 runs: from 26 s (12 atoms, 1,216 k-points) to 3.2 min (60 atoms, 48 k-points, cell with vacuum) on 16 vCPUs (AMD EPYC), summing to 13 min.", "r²SCAN single point, 2 runs (6 atoms): 54 s (2,448 k-points) and 85 s (2,592 k-points) on 4 vCPUs (AMD EPYC).", "Together these used 7.4 vCPU-hours.", "These runs were for 6 cuts of its faces together."]}}